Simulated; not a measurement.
{"subject": "A step of wet etching: the Si–Si bond of SiF₃–Si(OH)₃, attacked in water by F⁻, with 3 further water molecules", "context": "The cluster is a free molecule that stands for one site of silicon, with no lattice to hold it. The etchant is met in ammonium fluoride and buffered HF. Clusters and etchants are crossed systematically, so this needn't be a workable etch, and one step's rate isn't a film's etch rate.", "cluster_smiles": "O[Si:2](O)(O)[Si:1](F)(F)F", "etchant_smiles": "[F-:3]", "numbered_atoms": "1 is the centre, 2 leaves it, and 3 or an atom like it attacks. Protons on N, O, S and halogens are free to move, so the names are of the starting forms.", "total_charge": -1, "method": {"search": "A learned potential (OrbMol-v2), with a correction for the solvent that we fitted to DFT, searched at random for the complexes, intermediates and saddles, with protons passing directly or by way of the other molecules. It kept only paths on which the named etchant breaks the named bond, though a water may bind the centre too, and which leave the cluster's other bonds whole. So an attack by another of the molecules, on another bond or on a capping group may be faster. Most of that search ran on a quicker network that we taught to copy the potential, which then refined the lowest. All structures are closed shells, so no path by way of radicals, or of the solid's own electrons and holes, was searched.", "structures_and_vibrations": "B3LYP-D4 in PySCF, in a C-PCM continuum of water with SMD's radii (but at least 2 Å for metals), then converged the lowest candidates, followed each saddle downhill to both its ends by relaxations in short steps, and gave the vibrations, by differences of its forces. Its basis is def2-SVP on H to F, and def2-TZVP on heavier atoms without the main groups' f functions, with diffuse functions on N, chalcogens and halogens. Every structure, vibration and energy here is from DFT or beyond. ", "energies": "Final energies are single points by PySCF, in the def2-TZVPD basis with density fitting, in SMD's continuum of water at 25 °C, with SMD18's radii for Br and I and at least 2 Å for each metal. Elements past Kr have def2's scalar-relativistic core potentials, and there is no other relativity, no spin–orbit coupling and no counterpoise correction. The second continuum is C-PCM, with 1.2 times the van der Waals radii (1.32 Å for H, and at least 2.4 Å for metals) and no surface tensions. The values in a vacuum are on the same structures. There most ions with two or more negative charges don't bind their last electrons, which only the basis holds in. CCSD(T) is a composite estimate of its basis limit in a vacuum, with ωB97M-V's solvation energy added: Hartree–Fock in quadruple zeta, MP2's correlation extrapolated from triple and quadruple zeta (both by PySCF), and Psi4's DLPNO-CCSD(T) less its local MP2 in triple zeta, with its normal cut-offs, but for a tight one on pairs and looser ones on triples. The bases are jun-cc-pV(n+d)Z for H, B to F and Al to Cl, cc-pwCVnZ for the d block, and aug-cc-pwCVnZ less its highest diffuse shell for the heavier p block, with core potentials from Cu on. The d block's outer cores and the heavier p block's d shells are correlated, and other cores are frozen. On 14 small reactions of ours, the local approximation was 0.014 eV (0.6% of their mean size) from canonical CCSD(T) on average, and at most 0.04 eV (3%), and bound every complex a little too weakly.", "charges_and_bond_orders": "Charges, Wiberg's bond orders (both in intrinsic atomic orbitals) and frontier levels are ωB97M-V's in SMD. Atoms are numbered by their lines in that point's own structure, and angles are in degrees.", "free_energies": "A free energy adds to each method's energy the zero-point and thermal terms of a rigid rotor and harmonic oscillator, with Grimme's free-rotor entropy for soft modes, at 1 mol/L. Each state is the lowest arrangement that was found for it, with no symmetry number or entropy of conformers, so values are for one bond. Changes of conformer and of hydrogen bonds, the moves of protons away from an intermediate's centre or within the reactants' and products' complexes, and a metal's uptake of water are all taken to be fast.", "barriers_and_rates": "The barrier is the largest rise in free energy along the path, from the separate reactants, their complex, or any intermediate that is reached before that rise's top. B3LYP-D4, with estimated thermal terms, judges which minima off the path are so reached. But where such a minimum seemed deep enough to raise the barrier, and its way in lay within about 30 kJ/mol of that top, ωB97M-V at 25 °C settles it for all methods. Every method's barrier is along the path that is lowest by ωB97M-V, which needn't be its own lowest. Rates are Eyring's, with no tunnelling or recrossing. The continuum is that of pure water at 25 °C at every temperature, which is a rough stand-in for a hot or concentrated bath, and its own entropy is counted in the energy. Bringing molecules together costs a gas's entropy here, so a barrier from the separate reactants probably grows too fast with temperature, by roughly 15 kJ/mol in 100 K, and these rates give no reliable activation energy."}, "known_errors": "These calculations missed their check against measurements, in every method. On 31 measured rates of molecules in water, ωB97M-V's barriers are 13 kJ/mol (17%) off on average, which is over a hundredfold in rate. It orders 49 of 53 clearly different pairs of molecules' rates rightly, but its differences are about as far off as the measured ones are large. Against 19 etch rates of Si, Ge and their compounds, each taken as one site's barrier, it's 27 kJ/mol (30%) off, and orders only 16 of 21 clear pairs rightly, so it doesn't predict selectivities. Its 22 activation energies are 30 kJ/mol (51%) too low on average. No molecule tested an oxidation, fluoride's attack on Si, or any bond of Si or Ge but Si–O, and nothing tested HfO₂, ZrO₂, a low-k film or any III–V compound but AlN. For Si–Si and Si–H bonds, ωB97M-V's barriers are 4 kJ/mol (5%) off on average against five etch rates of silicon, in baths with no oxidant. In our own tests, three new searches in place of the one, with an earlier and less thorough way of following them up, moved 102 barriers by 4 kJ/mol (6%) on average, 13 of them by over 10, and by at most 26. Converging and vibrating the structures again in a triple-zeta basis on every atom moved 21 smaller cases' barriers by 1.2 kJ/mol (1.4%) on average, and by at most 4. The forces leave out the grid's response. Adding it, on a finer grid, moved 34 structures' free energies by 0.3 kJ/mol on average (0.4% of a typical barrier), and by at most 3.", "separate_reactants": {"about": "The zero of every level is the cluster alone at 1 mol/L, and the etchant together with its waters at 1 mol/L, each in the continuum.", "cluster": {"centre": "Si5", "centre's_charge": 1.6, "centre's_neighbours": [{"atoms": "Si5–Si2", "group": "Si(O)(O)(O), which leaves", "length_ang": 2.335, "bond_order": 0.81, "charge": 1.54}, {"atoms": "Si5–F6", "group": "F", "length_ang": 1.603, "bond_order": 0.64, "charge": -0.58, "hydrogen_bonds_accepted": 0, "angle_from_the_leaving_atom": 114}, {"atoms": "Si5–F7", "group": "F", "length_ang": 1.602, "bond_order": 0.64, "charge": -0.58, "hydrogen_bonds_accepted": 0, "angle_from_the_leaving_atom": 113}, {"atoms": "Si5–F8", "group": "F", "length_ang": 1.603, "bond_order": 0.64, "charge": -0.58, "hydrogen_bonds_accepted": 0, "angle_from_the_leaving_atom": 114}], "highest_filled_eV": -11.007, "lowest_empty_eV": 0.698}, "etchant_with_its_waters": {"molecules": "F⁻ + 3 H₂O", "highest_filled_eV": -11.043, "imaginary_modes_counted_as_real_per_cm": ["44i"]}}, "mechanism": "associative: the centre takes a new group, and the bond breaks afterwards", "lowest_path_found": [{"point": "saddle 1", "what": "Between the two ends of its descents, Si5–F9 forms.", "unstable_mode_per_cm": "50i", "that_mode_mostly_changes": ["Si5–F9"], "free_energy_at_25_C_kJ_per_mol": {"ωB97M-V": 3.8, "PBE0-D3(BJ)": 2.2, "r²SCAN-D4": -5.3, "LC-ωPBE-D3(BJ)": 9.2, "ωB97M-V in C-PCM": 0.4}, "energy_without_thermal_terms_by_ωB97M-V_kJ_per_mol": -66.4, "centre": "Si5", "centre's_charge": 1.54, "centre's_neighbours": [{"atoms": "Si5–Si2", "group": "Si(O)(O)(O), which leaves", "length_ang": 2.346, "bond_order": 0.79, "charge": 1.54}, {"atoms": "Si5–F6", "group": "F", "length_ang": 1.621, "bond_order": 0.61, "charge": -0.59, "hydrogen_bonds_accepted": 0, "angle_from_the_leaving_atom": 108}, {"atoms": "Si5–F7", "group": "F", "length_ang": 1.607, "bond_order": 0.63, "charge": -0.58, "hydrogen_bonds_accepted": 0, "angle_from_the_leaving_atom": 118}, {"atoms": "Si5–F8", "group": "F", "length_ang": 1.607, "bond_order": 0.64, "charge": -0.58, "hydrogen_bonds_accepted": 0, "angle_from_the_leaving_atom": 118}, {"atoms": "Si5–F9", "group": "F", "length_ang": 2.809, "bond_order": 0.07, "charge": -0.66, "hydrogen_bonds_accepted": 3, "angle_from_the_leaving_atom": 75}]}, {"point": "intermediate 1", "what": "an adduct", "molecules": "Si₂H₃O₃F₄⁻ + 3 H₂O", "free_energy_at_25_C_kJ_per_mol": {"ωB97M-V": -37.1, "PBE0-D3(BJ)": -33.1, "r²SCAN-D4": -39.7, "LC-ωPBE-D3(BJ)": -28.8, "ωB97M-V in C-PCM": -42.4}, "energy_without_thermal_terms_by_ωB97M-V_kJ_per_mol": -116.1, "centre": "Si5", "centre's_charge": 1.57, "centre's_neighbours": [{"atoms": "Si5–Si2", "group": "Si(O)(O)(O), which leaves", "length_ang": 2.338, "bond_order": 0.81, "charge": 1.45}, {"atoms": "Si5–F6", "group": "F", "length_ang": 1.718, "bond_order": 0.48, "charge": -0.66, "hydrogen_bonds_accepted": 0, "angle_from_the_leaving_atom": 92}, {"atoms": "Si5–F7", "group": "F", "length_ang": 1.643, "bond_order": 0.59, "charge": -0.61, "hydrogen_bonds_accepted": 0, "angle_from_the_leaving_atom": 124}, {"atoms": "Si5–F8", "group": "F", "length_ang": 1.645, "bond_order": 0.58, "charge": -0.61, "hydrogen_bonds_accepted": 0, "angle_from_the_leaving_atom": 123}, {"atoms": "Si5–F9", "group": "F", "length_ang": 1.751, "bond_order": 0.44, "charge": -0.63, "hydrogen_bonds_accepted": 1, "angle_from_the_leaving_atom": 90}]}, {"point": "saddle 2", "what": "Between the two ends of its descents, Si5–O10 forms and H16 moves from O10 to O4.", "unstable_mode_per_cm": "311i", "that_mode_mostly_changes": ["O10–H16", "O4–H16"], "free_energy_at_25_C_kJ_per_mol": {"ωB97M-V": 30.4, "PBE0-D3(BJ)": 37.2, "r²SCAN-D4": 26.5, "LC-ωPBE-D3(BJ)": 38.2, "ωB97M-V in C-PCM": 24.6}, "energy_without_thermal_terms_by_ωB97M-V_kJ_per_mol": -46.7, "centre": "Si5", "centre's_charge": 1.67, "centre's_neighbours": [{"atoms": "Si5–Si2", "group": "Si(O)(O)(O), which leaves", "length_ang": 2.404, "bond_order": 0.73, "charge": 1.29}, {"atoms": "Si5–F6", "group": "F", "length_ang": 1.696, "bond_order": 0.51, "charge": -0.65, "hydrogen_bonds_accepted": 0, "angle_from_the_leaving_atom": 173}, {"atoms": "Si5–F7", "group": "F", "length_ang": 1.722, "bond_order": 0.46, "charge": -0.66, "hydrogen_bonds_accepted": 0, "angle_from_the_leaving_atom": 87}, {"atoms": "Si5–F8", "group": "F", "length_ang": 1.719, "bond_order": 0.47, "charge": -0.66, "hydrogen_bonds_accepted": 0, "angle_from_the_leaving_atom": 92}, {"atoms": "Si5–F9", "group": "F", "length_ang": 1.707, "bond_order": 0.49, "charge": -0.65, "hydrogen_bonds_accepted": 0, "angle_from_the_leaving_atom": 95}, {"atoms": "Si5–O10", "group": "OH", "length_ang": 1.881, "bond_order": 0.43, "charge": -0.81, "hydrogen_bonds_accepted": 2, "angle_from_the_leaving_atom": 84}], "other_changing_bonds": [{"atoms": "O4–H16", "length_ang": 1.101, "bond_order": 0.53}, {"atoms": "O10–H16", "length_ang": 1.371, "bond_order": 0.29}]}, {"point": "intermediate 2", "what": "an adduct", "molecules": "Si₂H₅O₄F₄⁻ + 2 H₂O", "free_energy_at_25_C_kJ_per_mol": {"ωB97M-V": 25.7, "PBE0-D3(BJ)": 35.2, "r²SCAN-D4": 23.3, "LC-ωPBE-D3(BJ)": 35.9, "ωB97M-V in C-PCM": 21.9}, "energy_without_thermal_terms_by_ωB97M-V_kJ_per_mol": -57.6, "centre": "Si5", "centre's_charge": 1.68, "centre's_neighbours": [{"atoms": "Si5–Si2", "group": "Si(O)(O)(O), which leaves", "length_ang": 2.409, "bond_order": 0.71, "charge": 1.27}, {"atoms": "Si5–F6", "group": "F", "length_ang": 1.731, "bond_order": 0.47, "charge": -0.66, "hydrogen_bonds_accepted": 0, "angle_from_the_leaving_atom": 88}, {"atoms": "Si5–F7", "group": "F", "length_ang": 1.751, "bond_order": 0.43, "charge": -0.63, "hydrogen_bonds_accepted": 1, "angle_from_the_leaving_atom": 89}, {"atoms": "Si5–F8", "group": "F", "length_ang": 1.724, "bond_order": 0.47, "charge": -0.66, "hydrogen_bonds_accepted": 0, "angle_from_the_leaving_atom": 91}, {"atoms": "Si5–F9", "group": "F", "length_ang": 1.705, "bond_order": 0.51, "charge": -0.65, "hydrogen_bonds_accepted": 0, "angle_from_the_leaving_atom": 177}, {"atoms": "Si5–O10", "group": "OH", "length_ang": 1.784, "bond_order": 0.52, "charge": -0.9, "hydrogen_bonds_accepted": 1, "angle_from_the_leaving_atom": 91}]}, {"point": "saddle 3", "what": "Between the two ends of its descents, Si5–Si2 breaks.", "unstable_mode_per_cm": "72i", "that_mode_mostly_changes": ["Si2–Si5"], "free_energy_at_25_C_kJ_per_mol": {"ωB97M-V": 52.8, "PBE0-D3(BJ)": 74.8, "r²SCAN-D4": 66.3, "LC-ωPBE-D3(BJ)": 87.0, "ωB97M-V in C-PCM": 48.0}, "energy_without_thermal_terms_by_ωB97M-V_kJ_per_mol": -30.1, "centre": "Si5", "centre's_charge": 1.97, "centre's_neighbours": [{"atoms": "Si5–Si2", "group": "Si(O)(O)(O), which leaves", "length_ang": 3.293, "bond_order": 0.18, "charge": 0.93}, {"atoms": "Si5–F6", "group": "F", "length_ang": 1.662, "bond_order": 0.56, "charge": -0.61, "hydrogen_bonds_accepted": 0, "angle_from_the_leaving_atom": 76}, {"atoms": "Si5–F7", "group": "F", "length_ang": 1.696, "bond_order": 0.5, "charge": -0.61, "hydrogen_bonds_accepted": 1, "angle_from_the_leaving_atom": 82}, {"atoms": "Si5–F8", "group": "F", "length_ang": 1.682, "bond_order": 0.53, "charge": -0.64, "hydrogen_bonds_accepted": 0, "angle_from_the_leaving_atom": 87}, {"atoms": "Si5–F9", "group": "F", "length_ang": 1.644, "bond_order": 0.57, "charge": -0.62, "hydrogen_bonds_accepted": 0, "angle_from_the_leaving_atom": 175}, {"atoms": "Si5–O10", "group": "OH", "length_ang": 1.699, "bond_order": 0.64, "charge": -0.88, "hydrogen_bonds_accepted": 1, "angle_from_the_leaving_atom": 80}]}, {"point": "intermediate 3", "what": "an intermediate with the bond broken and a new group on the centre", "molecules": "SiHOF₄⁻ + SiH₄O₃ + 2 H₂O", "free_energy_at_25_C_kJ_per_mol": {"ωB97M-V": 24.9, "PBE0-D3(BJ)": 46.0, "r²SCAN-D4": 38.0, "LC-ωPBE-D3(BJ)": 61.9, "ωB97M-V in C-PCM": 19.4}, "energy_without_thermal_terms_by_ωB97M-V_kJ_per_mol": -62.8, "centre": "Si5", "centre's_charge": 2.05, "centre's_neighbours": [{"atoms": "Si5–Si2", "group": "Si(O)(O)(O), which leaves", "length_ang": 4.794, "bond_order": 0, "charge": 0.84}, {"atoms": "Si5–F6", "group": "F", "length_ang": 1.641, "bond_order": 0.58, "charge": -0.59, "hydrogen_bonds_accepted": 1, "angle_from_the_leaving_atom": 89}, {"atoms": "Si5–F7", "group": "F", "length_ang": 1.632, "bond_order": 0.6, "charge": -0.6, "hydrogen_bonds_accepted": 0, "angle_from_the_leaving_atom": 130}, {"atoms": "Si5–F8", "group": "F", "length_ang": 1.687, "bond_order": 0.53, "charge": -0.64, "hydrogen_bonds_accepted": 0, "angle_from_the_leaving_atom": 135}, {"atoms": "Si5–F9", "group": "F", "length_ang": 1.697, "bond_order": 0.5, "charge": -0.62, "hydrogen_bonds_accepted": 1, "angle_from_the_leaving_atom": 46}, {"atoms": "Si5–O11", "group": "OH", "length_ang": 1.67, "bond_order": 0.69, "charge": -0.88, "hydrogen_bonds_accepted": 1, "angle_from_the_leaving_atom": 52}]}, {"point": "saddle 4", "what": "Between the two ends of its descents, Si5–O11 forms and H16 moves from O4 to O10.", "unstable_mode_per_cm": "92i", "that_mode_mostly_changes": ["Si5–O11"], "free_energy_at_25_C_kJ_per_mol": {"ωB97M-V": 45.8, "PBE0-D3(BJ)": 69.6, "r²SCAN-D4": 57.6, "LC-ωPBE-D3(BJ)": 83.1, "ωB97M-V in C-PCM": 37.4}, "energy_without_thermal_terms_by_ωB97M-V_kJ_per_mol": -35.0, "centre": "Si5", "centre's_charge": 2.03, "centre's_neighbours": [{"atoms": "Si5–Si2", "group": "Si(O)(O)(O), which leaves", "length_ang": 5.158, "bond_order": 0, "charge": 0.85}, {"atoms": "Si5–F6", "group": "F", "length_ang": 1.654, "bond_order": 0.57, "charge": -0.61, "hydrogen_bonds_accepted": 0, "angle_from_the_leaving_atom": 118}, {"atoms": "Si5–F7", "group": "F", "length_ang": 1.638, "bond_order": 0.58, "charge": -0.61, "hydrogen_bonds_accepted": 0, "angle_from_the_leaving_atom": 132}, {"atoms": "Si5–F8", "group": "F", "length_ang": 1.687, "bond_order": 0.53, "charge": -0.65, "hydrogen_bonds_accepted": 0, "angle_from_the_leaving_atom": 107}, {"atoms": "Si5–F9", "group": "F", "length_ang": 1.683, "bond_order": 0.53, "charge": -0.65, "hydrogen_bonds_accepted": 0, "angle_from_the_leaving_atom": 68}, {"atoms": "Si5–O10", "group": "OH", "length_ang": 1.685, "bond_order": 0.65, "charge": -0.86, "hydrogen_bonds_accepted": 1, "angle_from_the_leaving_atom": 32}, {"atoms": "Si5–O11", "group": "OH₂", "length_ang": 2.897, "bond_order": 0.07, "charge": -0.81, "hydrogen_bonds_accepted": 0, "angle_from_the_leaving_atom": 53}], "other_changing_bonds": [{"atoms": "O4–H16", "length_ang": 1.054, "bond_order": 0.6}, {"atoms": "O10–H16", "length_ang": 1.448, "bond_order": 0.22}]}, {"point": "intermediate 4", "what": "an intermediate with the bond broken and a new group on the centre", "molecules": "SiH₄O₂F₄ + SiH₃O₃⁻ + H₂O", "free_energy_at_25_C_kJ_per_mol": {"ωB97M-V": 13.5, "PBE0-D3(BJ)": 34.5, "r²SCAN-D4": 19.6, "LC-ωPBE-D3(BJ)": 45.6, "ωB97M-V in C-PCM": 4.9}, "energy_without_thermal_terms_by_ωB97M-V_kJ_per_mol": -76.3, "centre": "Si5", "centre's_charge": 2.0, "centre's_neighbours": [{"atoms": "Si5–Si2", "group": "Si(O)(O)(O), which leaves", "length_ang": 4.78, "bond_order": 0, "charge": 0.81}, {"atoms": "Si5–F6", "group": "F", "length_ang": 1.673, "bond_order": 0.54, "charge": -0.64, "hydrogen_bonds_accepted": 0, "angle_from_the_leaving_atom": 126}, {"atoms": "Si5–F7", "group": "F", "length_ang": 1.676, "bond_order": 0.54, "charge": -0.64, "hydrogen_bonds_accepted": 0, "angle_from_the_leaving_atom": 132}, {"atoms": "Si5–F8", "group": "F", "length_ang": 1.681, "bond_order": 0.52, "charge": -0.65, "hydrogen_bonds_accepted": 0, "angle_from_the_leaving_atom": 110}, {"atoms": "Si5–F9", "group": "F", "length_ang": 1.673, "bond_order": 0.52, "charge": -0.64, "hydrogen_bonds_accepted": 0, "angle_from_the_leaving_atom": 61}, {"atoms": "Si5–O10", "group": "OH₂", "length_ang": 1.89, "bond_order": 0.4, "charge": -0.71, "hydrogen_bonds_accepted": 0, "angle_from_the_leaving_atom": 52}, {"atoms": "Si5–O11", "group": "OH₂", "length_ang": 1.848, "bond_order": 0.44, "charge": -0.73, "hydrogen_bonds_accepted": 0, "angle_from_the_leaving_atom": 46}]}, {"point": "saddle 5", "what": "Between the two ends of its descents, H19 moves from O11 to O12 and H21 moves from O12 to Si2.", "unstable_mode_per_cm": "846i", "that_mode_mostly_changes": ["O12–H19", "O11–H19", "Si2–H21", "O12–H21"], "free_energy_at_25_C_kJ_per_mol": {"ωB97M-V": 26.6, "PBE0-D3(BJ)": 38.2, "r²SCAN-D4": 18.1, "LC-ωPBE-D3(BJ)": 48.5, "ωB97M-V in C-PCM": 22.9}, "energy_without_thermal_terms_by_ωB97M-V_kJ_per_mol": -45.2, "centre": "Si5", "centre's_charge": 2.0, "centre's_neighbours": [{"atoms": "Si5–Si2", "group": "Si(O)(O)(O), which leaves", "length_ang": 4.394, "bond_order": 0, "charge": 1.06}, {"atoms": "Si5–F6", "group": "F", "length_ang": 1.676, "bond_order": 0.54, "charge": -0.64, "hydrogen_bonds_accepted": 0, "angle_from_the_leaving_atom": 127}, {"atoms": "Si5–F7", "group": "F", "length_ang": 1.682, "bond_order": 0.51, "charge": -0.62, "hydrogen_bonds_accepted": 1, "angle_from_the_leaving_atom": 36}, {"atoms": "Si5–F8", "group": "F", "length_ang": 1.684, "bond_order": 0.52, "charge": -0.65, "hydrogen_bonds_accepted": 0, "angle_from_the_leaving_atom": 136}, {"atoms": "Si5–F9", "group": "F", "length_ang": 1.684, "bond_order": 0.53, "charge": -0.64, "hydrogen_bonds_accepted": 0, "angle_from_the_leaving_atom": 101}, {"atoms": "Si5–O10", "group": "OH₂", "length_ang": 1.91, "bond_order": 0.39, "charge": -0.71, "hydrogen_bonds_accepted": 0, "angle_from_the_leaving_atom": 53}, {"atoms": "Si5–O11", "group": "OH₂", "length_ang": 1.804, "bond_order": 0.48, "charge": -0.78, "hydrogen_bonds_accepted": 0, "angle_from_the_leaving_atom": 76}], "other_changing_bonds": [{"atoms": "Si2–H21", "length_ang": 1.995, "bond_order": 0.39}, {"atoms": "O11–H19", "length_ang": 1.193, "bond_order": 0.43}, {"atoms": "O12–H19", "length_ang": 1.225, "bond_order": 0.41}, {"atoms": "O12–H21", "length_ang": 1.112, "bond_order": 0.49}]}, {"point": "the products' complex", "molecules": "SiHOF₄⁻ + SiH₄O₃ + 2 H₂O", "free_energy_at_25_C_kJ_per_mol": {"ωB97M-V": -163.8, "PBE0-D3(BJ)": -143.0, "r²SCAN-D4": -165.2, "LC-ωPBE-D3(BJ)": -143.4, "ωB97M-V in C-PCM": -172.3}, "energy_without_thermal_terms_by_ωB97M-V_kJ_per_mol": -249.2, "centre": "Si5", "centre's_charge": 2.04, "centre's_neighbours": [{"atoms": "Si5–Si2", "group": "SiH(O)(O)(O), which leaves", "length_ang": 4.168, "bond_order": 0, "charge": 1.67}, {"atoms": "Si5–F6", "group": "F", "length_ang": 1.652, "bond_order": 0.57, "charge": -0.59, "hydrogen_bonds_accepted": 1}, {"atoms": "Si5–F7", "group": "F", "length_ang": 1.717, "bond_order": 0.49, "charge": -0.62, "hydrogen_bonds_accepted": 1}, {"atoms": "Si5–F8", "group": "F", "length_ang": 1.679, "bond_order": 0.53, "charge": -0.64, "hydrogen_bonds_accepted": 0}, {"atoms": "Si5–F9", "group": "F", "length_ang": 1.634, "bond_order": 0.6, "charge": -0.6, "hydrogen_bonds_accepted": 0}, {"atoms": "Si5–O10", "group": "OH", "length_ang": 1.651, "bond_order": 0.72, "charge": -0.91, "hydrogen_bonds_accepted": 1}]}], "barrier": {"at_25_C_kJ_per_mol": {"ωB97M-V": 89.9, "PBE0-D3(BJ)": 107.8, "r²SCAN-D4": 105.9, "LC-ωPBE-D3(BJ)": 115.7, "ωB97M-V in C-PCM": 90.4}, "range_over_the_methods_kJ_per_mol": 25.8, "that_range_as_percent_of_ωB97M-V's_barrier": 29, "by_ωB97M-V_it_runs": "from intermediate 1 to saddle 3", "its_parts_by_ωB97M-V_kJ_per_mol": {"energy_in_a_vacuum": 82.3, "the_continuum": 3.7, "zero_point_energy": 0.8, "thermal_enthalpy": -3.0, "minus_T_times_entropy": 6.2}, "the_same_rise_by_the_structures'_B3LYP-D4_kJ_per_mol": 107.8}, "rates": [{"celsius": 25, "barrier_by_ωB97M-V_kJ_per_mol": 89.9, "log10_of_the_rate_per_second_with_1_mol_per_L_of_etchant": {"ωB97M-V": -3.0, "PBE0-D3(BJ)": -6.1, "r²SCAN-D4": -5.8, "LC-ωPBE-D3(BJ)": -7.5, "ωB97M-V in C-PCM": -3.0}, "log10_of_the_dilute_rate_constant_from_the_separate_reactants_by_ωB97M-V_L_per_mol_s": 3.5}, {"celsius": 80, "barrier_by_ωB97M-V_kJ_per_mol": 90.9, "log10_of_the_rate_per_second_with_1_mol_per_L_of_etchant": {"ωB97M-V": -0.6, "PBE0-D3(BJ)": -3.2, "r²SCAN-D4": -3.0, "LC-ωPBE-D3(BJ)": -4.4, "ωB97M-V in C-PCM": -0.6}}], "no_reactants'_complex": "By ωB97M-V at 25 °C, the lowest that was found lies above both the separate reactants and a saddle or held point that leads on from it, so it's left out, and the path starts from the separate reactants.", "another_path": {"mechanism": "associative: the centre takes a new group, and the bond breaks afterwards", "points": [{"point": "saddle 6", "what": "Between the two ends of its descents, Si5–O10 forms, H16 moves from O10 to O11 and H18 moves from O11 to F9.", "unstable_mode_per_cm": "817i", "that_mode_mostly_changes": ["O10–H16", "O11–H16", "F9–H18"], "free_energy_at_25_C_kJ_per_mol": {"ωB97M-V": 20.9, "PBE0-D3(BJ)": 12.4, "r²SCAN-D4": 3.5, "LC-ωPBE-D3(BJ)": 18.8, "ωB97M-V in C-PCM": 16.2}, "energy_without_thermal_terms_by_ωB97M-V_kJ_per_mol": -48.7, "centre": "Si5", "centre's_charge": 1.55, "centre's_neighbours": [{"atoms": "Si5–Si2", "group": "Si(O)(O)(O), which leaves", "length_ang": 2.341, "bond_order": 0.8, "charge": 1.46}, {"atoms": "Si5–F6", "group": "F", "length_ang": 1.644, "bond_order": 0.59, "charge": -0.61, "hydrogen_bonds_accepted": 0, "angle_from_the_leaving_atom": 122}, {"atoms": "Si5–F7", "group": "F", "length_ang": 1.642, "bond_order": 0.58, "charge": -0.61, "hydrogen_bonds_accepted": 0, "angle_from_the_leaving_atom": 120}, {"atoms": "Si5–F8", "group": "F", "length_ang": 1.701, "bond_order": 0.51, "charge": -0.65, "hydrogen_bonds_accepted": 0, "angle_from_the_leaving_atom": 95}, {"atoms": "Si5–O10", "group": "OH", "length_ang": 1.865, "bond_order": 0.43, "charge": -0.8, "hydrogen_bonds_accepted": 1, "angle_from_the_leaving_atom": 91}], "other_changing_bonds": [{"atoms": "F9–H18", "length_ang": 1.239, "bond_order": 0.32}, {"atoms": "O10–H16", "length_ang": 1.219, "bond_order": 0.41}, {"atoms": "O11–H16", "length_ang": 1.196, "bond_order": 0.43}, {"atoms": "O11–H18", "length_ang": 1.122, "bond_order": 0.51}]}, {"point": "intermediate 5", "what": "an adduct", "molecules": "Si₂H₄O₄F₃⁻ + HF + 2 H₂O", "free_energy_at_25_C_kJ_per_mol": {"ωB97M-V": -10.2, "PBE0-D3(BJ)": -11.4, "r²SCAN-D4": -17.5, "LC-ωPBE-D3(BJ)": -7.8, "ωB97M-V in C-PCM": -16.8}, "energy_without_thermal_terms_by_ωB97M-V_kJ_per_mol": -90.2, "centre": "Si5", "centre's_charge": 1.58, "centre's_neighbours": [{"atoms": "Si5–Si2", "group": "Si(O)(O)(O), which leaves", "length_ang": 2.342, "bond_order": 0.81, "charge": 1.42}, {"atoms": "Si5–F6", "group": "F", "length_ang": 1.741, "bond_order": 0.46, "charge": -0.66, "hydrogen_bonds_accepted": 0, "angle_from_the_leaving_atom": 88}, {"atoms": "Si5–F7", "group": "F", "length_ang": 1.651, "bond_order": 0.58, "charge": -0.61, "hydrogen_bonds_accepted": 0, "angle_from_the_leaving_atom": 121}, {"atoms": "Si5–F8", "group": "F", "length_ang": 1.71, "bond_order": 0.48, "charge": -0.66, "hydrogen_bonds_accepted": 0, "angle_from_the_leaving_atom": 94}, {"atoms": "Si5–O10", "group": "OH", "length_ang": 1.689, "bond_order": 0.67, "charge": -0.89, "hydrogen_bonds_accepted": 1, "angle_from_the_leaving_atom": 123}]}, {"point": "saddle 7", "what": "Between the two ends of its descents, Si5–F9 forms, H16 moves from O11 to O10, H19 moves from O12 to O11 and H21 moves from F9 to O12.", "unstable_mode_per_cm": "158i", "that_mode_mostly_changes": ["Si5–F9", "F9–H21"], "free_energy_at_25_C_kJ_per_mol": {"ωB97M-V": 28.8, "PBE0-D3(BJ)": 37.2, "r²SCAN-D4": 22.7, "LC-ωPBE-D3(BJ)": 35.9, "ωB97M-V in C-PCM": 31.4}, "energy_without_thermal_terms_by_ωB97M-V_kJ_per_mol": -47.9, "centre": "Si5", "centre's_charge": 1.54, "centre's_neighbours": [{"atoms": "Si5–Si2", "group": "Si(O)(O)(O), which leaves", "length_ang": 2.349, "bond_order": 0.8, "charge": 1.4}, {"atoms": "Si5–F6", "group": "F", "length_ang": 1.741, "bond_order": 0.46, "charge": -0.66, "hydrogen_bonds_accepted": 0, "angle_from_the_leaving_atom": 89}, {"atoms": "Si5–F7", "group": "F", "length_ang": 1.712, "bond_order": 0.47, "charge": -0.66, "hydrogen_bonds_accepted": 0, "angle_from_the_leaving_atom": 92}, {"atoms": "Si5–F8", "group": "F", "length_ang": 1.692, "bond_order": 0.5, "charge": -0.65, "hydrogen_bonds_accepted": 0, "angle_from_the_leaving_atom": 98}, {"atoms": "Si5–F9", "group": "F", "length_ang": 2.14, "bond_order": 0.22, "charge": -0.6, "hydrogen_bonds_accepted": 1, "angle_from_the_leaving_atom": 79}, {"atoms": "Si5–O10", "group": "OH", "length_ang": 1.731, "bond_order": 0.61, "charge": -0.87, "hydrogen_bonds_accepted": 1, "angle_from_the_leaving_atom": 165}], "other_changing_bonds": [{"atoms": "F9–H21", "length_ang": 1.268, "bond_order": 0.3}, {"atoms": "O11–H19", "length_ang": 1.491, "bond_order": 0.21}, {"atoms": "O12–H19", "length_ang": 1.043, "bond_order": 0.62}, {"atoms": "O12–H21", "length_ang": 1.106, "bond_order": 0.53}]}, {"point": "intermediate 6", "what": "an adduct", "molecules": "Si₂H₅O₄F₄⁻ + 2 H₂O", "free_energy_at_25_C_kJ_per_mol": {"ωB97M-V": -14.7, "PBE0-D3(BJ)": -2.5, "r²SCAN-D4": -12.6, "LC-ωPBE-D3(BJ)": -3.9, "ωB97M-V in C-PCM": -22.3}, "energy_without_thermal_terms_by_ωB97M-V_kJ_per_mol": -99.7, "centre": "Si5", "centre's_charge": 1.66, "centre's_neighbours": [{"atoms": "Si5–Si2", "group": "Si(O)(O)(O), which leaves", "length_ang": 2.391, "bond_order": 0.76, "charge": 1.31}, {"atoms": "Si5–F6", "group": "F", "length_ang": 1.699, "bond_order": 0.5, "charge": -0.65, "hydrogen_bonds_accepted": 0, "angle_from_the_leaving_atom": 93}, {"atoms": "Si5–F7", "group": "F", "length_ang": 1.709, "bond_order": 0.48, "charge": -0.66, "hydrogen_bonds_accepted": 0, "angle_from_the_leaving_atom": 91}, {"atoms": "Si5–F8", "group": "F", "length_ang": 1.695, "bond_order": 0.52, "charge": -0.65, "hydrogen_bonds_accepted": 0, "angle_from_the_leaving_atom": 176}, {"atoms": "Si5–F9", "group": "F", "length_ang": 1.71, "bond_order": 0.48, "charge": -0.66, "hydrogen_bonds_accepted": 0, "angle_from_the_leaving_atom": 90}, {"atoms": "Si5–O10", "group": "OH₂", "length_ang": 1.984, "bond_order": 0.34, "charge": -0.72, "hydrogen_bonds_accepted": 0, "angle_from_the_leaving_atom": 90}]}, {"point": "held point 1", "what": "No lower saddle was found for this part, in which Si5–Si2 breaks. In its place this is the structure relaxed with Si2–Si5 held apart, from which DFT falls to the bonded side when it's let go.", "force_left_on_that_bond_eV_per_ang": 0.04, "free_energy_at_25_C_kJ_per_mol": {"ωB97M-V": 58.1, "PBE0-D3(BJ)": 73.6, "r²SCAN-D4": 62.5, "LC-ωPBE-D3(BJ)": 89.9, "ωB97M-V in C-PCM": 51.0}, "energy_without_thermal_terms_by_ωB97M-V_kJ_per_mol": -22.3, "centre": "Si5", "centre's_charge": 2.04, "centre's_neighbours": [{"atoms": "Si5–Si2", "group": "Si(O)(O)(O), which leaves", "length_ang": 3.819, "bond_order": 0.08, "charge": 0.85}, {"atoms": "Si5–F6", "group": "F", "length_ang": 1.646, "bond_order": 0.59, "charge": -0.61, "hydrogen_bonds_accepted": 0, "angle_from_the_leaving_atom": 82}, {"atoms": "Si5–F7", "group": "F", "length_ang": 1.661, "bond_order": 0.55, "charge": -0.63, "hydrogen_bonds_accepted": 0, "angle_from_the_leaving_atom": 83}, {"atoms": "Si5–F8", "group": "F", "length_ang": 1.66, "bond_order": 0.55, "charge": -0.63, "hydrogen_bonds_accepted": 0, "angle_from_the_leaving_atom": 82}, {"atoms": "Si5–F9", "group": "F", "length_ang": 1.623, "bond_order": 0.59, "charge": -0.6, "hydrogen_bonds_accepted": 0, "angle_from_the_leaving_atom": 173}, {"atoms": "Si5–O10", "group": "OH₂", "length_ang": 1.748, "bond_order": 0.54, "charge": -0.73, "hydrogen_bonds_accepted": 0, "angle_from_the_leaving_atom": 69}]}, {"point": "intermediate 7", "what": "an intermediate with the bond broken and a new group on the centre", "molecules": "SiH₂OF₄ + SiH₃O₃⁻ + 2 H₂O", "free_energy_at_25_C_kJ_per_mol": {"ωB97M-V": 47.9, "PBE0-D3(BJ)": 60.5, "r²SCAN-D4": 50.2, "LC-ωPBE-D3(BJ)": 77.5, "ωB97M-V in C-PCM": 40.9}, "energy_without_thermal_terms_by_ωB97M-V_kJ_per_mol": -25.5, "centre": "Si5", "centre's_charge": 2.08, "centre's_neighbours": [{"atoms": "Si5–Si2", "group": "Si(O)(O)(O), which leaves", "length_ang": 4.976, "bond_order": 0, "charge": 0.82}, {"atoms": "Si5–F6", "group": "F", "length_ang": 1.63, "bond_order": 0.6, "charge": -0.6, "hydrogen_bonds_accepted": 0, "angle_from_the_leaving_atom": 76}, {"atoms": "Si5–F7", "group": "F", "length_ang": 1.674, "bond_order": 0.53, "charge": -0.64, "hydrogen_bonds_accepted": 0, "angle_from_the_leaving_atom": 89}, {"atoms": "Si5–F8", "group": "F", "length_ang": 1.63, "bond_order": 0.6, "charge": -0.6, "hydrogen_bonds_accepted": 0, "angle_from_the_leaving_atom": 167}, {"atoms": "Si5–F9", "group": "F", "length_ang": 1.674, "bond_order": 0.53, "charge": -0.64, "hydrogen_bonds_accepted": 0, "angle_from_the_leaving_atom": 89}, {"atoms": "Si5–O10", "group": "OH₂", "length_ang": 1.699, "bond_order": 0.6, "charge": -0.76, "hydrogen_bonds_accepted": 0, "angle_from_the_leaving_atom": 46}]}, {"point": "saddle 8", "what": "Between the two ends of its descents, H16 moves from O10 to O12 and H21 moves from O12 to O3.", "unstable_mode_per_cm": "450i", "that_mode_mostly_changes": ["O12–H16", "O10–H16"], "free_energy_at_25_C_kJ_per_mol": {"ωB97M-V": 38.0, "PBE0-D3(BJ)": 43.3, "r²SCAN-D4": 33.1, "LC-ωPBE-D3(BJ)": 61.4, "ωB97M-V in C-PCM": 33.3}, "energy_without_thermal_terms_by_ωB97M-V_kJ_per_mol": -27.7, "note": "By ωB97M-V, with the thermal terms, it lies under a neighbouring minimum, and so is no barrier from that side.", "centre": "Si5", "centre's_charge": 2.07, "centre's_neighbours": [{"atoms": "Si5–Si2", "group": "Si(O)(O)(O), which leaves", "length_ang": 5.992, "bond_order": 0, "charge": 0.94}, {"atoms": "Si5–F6", "group": "F", "length_ang": 1.681, "bond_order": 0.53, "charge": -0.65, "hydrogen_bonds_accepted": 0, "angle_from_the_leaving_atom": 84}, {"atoms": "Si5–F7", "group": "F", "length_ang": 1.633, "bond_order": 0.6, "charge": -0.6, "hydrogen_bonds_accepted": 0, "angle_from_the_leaving_atom": 112}, {"atoms": "Si5–F8", "group": "F", "length_ang": 1.633, "bond_order": 0.6, "charge": -0.6, "hydrogen_bonds_accepted": 0, "angle_from_the_leaving_atom": 131}, {"atoms": "Si5–F9", "group": "F", "length_ang": 1.679, "bond_order": 0.53, "charge": -0.65, "hydrogen_bonds_accepted": 0, "angle_from_the_leaving_atom": 95}, {"atoms": "Si5–O10", "group": "OH₂", "length_ang": 1.687, "bond_order": 0.62, "charge": -0.79, "hydrogen_bonds_accepted": 0, "angle_from_the_leaving_atom": 11}], "other_changing_bonds": [{"atoms": "O3–H21", "length_ang": 1.557, "bond_order": 0.17}, {"atoms": "O10–H16", "length_ang": 1.163, "bond_order": 0.45}, {"atoms": "O12–H16", "length_ang": 1.252, "bond_order": 0.38}, {"atoms": "O12–H21", "length_ang": 1.021, "bond_order": 0.66}], "other_imaginary_modes_counted_as_real_per_cm": ["16i"]}, "intermediate 3", "saddle 4", "intermediate 4", "saddle 5", "the products' complex"], "barrier_at_25_C_kJ_per_mol": {"ωB97M-V": 95.2, "PBE0-D3(BJ)": 106.6, "r²SCAN-D4": 102.1, "LC-ωPBE-D3(BJ)": 118.6, "ωB97M-V in C-PCM": 93.4}}, "net_reaction": {"about": "That bond's reaction with the neutral reagent, between separate molecules in the continuum with no explicit water, each at 1 mol/L but for water, which is pure. Against eight measured equilibria, ωB97M-V's net reactions are 28 kJ/mol (109%) too favourable for the four in which HF replaces a borate's OH, and 6 (47%) off on average for the rest. Against the NBS tables (Wagman et al., J. Phys. Chem. Ref. Data 11, Suppl. 2, 1982), ωB97M-V in SMD hydrates a lone HF 14 kJ/mol (43%) too weakly, and a water 4 kJ/mol (16%) too strongly, which by itself makes the side with HF too high.", "smiles": "F + O[Si](O)(O)[Si](F)(F)F >> F[Si](F)(F)F + O[SiH](O)O", "free_energy_at_25_C_kJ_per_mol": {"ωB97M-V": -147.0, "PBE0-D3(BJ)": -128.7, "r²SCAN-D4": -146.6, "LC-ωPBE-D3(BJ)": -130.8, "CCSD(T)": -150.7, "ωB97M-V in C-PCM": -148.3}, "energy_without_thermal_terms_by_ωB97M-V_kJ_per_mol": -138.2}, "other_saddles_or_held_points": {"about": "These are the structures' own B3LYP-D4 energies, with no thermal terms, above the separate reactants. None is on the paths above.", "list": [{"between": ["intermediate 5", "intermediate 2"], "is_a_saddle": true, "energy_kJ_per_mol": -36.7, "changing_bonds_ang": ["Si–F 2.19", "F–H 1.15", "O–H 1.21"]}, {"between": ["intermediate 6", "intermediate 3"], "is_a_saddle": true, "energy_kJ_per_mol": -1.9, "changing_bonds_ang": ["Si–Si 3.35", "O–H 1.02"]}]}, "starts_in_the_search": 7769, "series": ["SiF₃ bound to a substituted Si, in which what changes is the group that leaves", "SiF₃–Si(OH)₃ with each etchant"], "structures_ang": {"the separate cluster": ["O 1.363 -0.586 1.087", "Si 0.091 0.315 0.614", "O -1.207 0.254 1.600", "O 0.373 1.918 0.498", "Si -0.400 -0.591 -1.482", "F 0.739 -0.324 -2.577", "F -1.744 0.005 -2.119", "F -0.609 -2.180 -1.470", "H 1.799 -0.452 1.944", "H -1.542 -0.602 1.909", "H 1.137 2.242 -0.004"], "saddle 1": ["O 2.012 1.198 -2.607", "Si 1.298 0.828 -1.177", "O 2.557 0.579 -0.182", "O 0.245 1.988 -0.731", "Si 0.106 -1.185 -1.368", "F 0.974 -2.192 -2.295", "F -1.307 -1.162 -2.133", "F -0.106 -2.064 -0.040", "F -1.477 0.467 0.260", "O -3.917 -0.201 -0.409", "O -0.592 -0.070 2.628", "O 2.082 -0.236 2.283", "H 1.456 1.527 -3.331", "H 2.387 0.291 0.765", "H -0.554 1.561 -0.285", "H -3.830 -0.727 -1.217", "H -2.984 0.046 -0.173", "H -0.968 -0.922 2.894", "H -0.968 0.112 1.720", "H 2.485 0.342 2.949", "H 1.101 -0.180 2.448"], "intermediate 1": ["O 1.159 -1.094 -1.055", "Si -0.475 -1.152 -1.273", "O -0.771 -2.462 -2.239", "O -0.981 0.139 -2.159", "Si -1.586 -1.367 0.773", "F -1.937 -3.021 0.468", "F -3.184 -1.059 0.999", "F -0.832 -1.781 2.175", "F -1.243 0.313 1.132", "O 0.954 1.165 2.478", "O 0.169 2.491 -1.440", "O 2.115 1.215 0.035", "H 1.558 -0.279 -0.660", "H -1.135 -3.238 -1.786", "H -0.620 1.029 -1.908", "H 0.115 0.823 2.098", "H 1.269 0.459 3.063", "H 0.917 2.148 -0.894", "H -0.373 3.009 -0.825", "H 1.823 1.221 0.984", "H 3.057 1.441 0.034"], "saddle 2": ["O -0.236 -2.516 -0.567", "Si 0.840 -1.260 -0.743", "O 2.287 -2.011 -1.014", "O 0.969 -0.590 0.906", "Si 0.289 0.804 -1.845", "F -0.151 2.332 -2.433", "F -1.358 0.450 -1.485", "F 1.948 1.170 -2.106", "F 0.147 0.115 -3.400", "O 0.429 1.538 -0.119", "O -1.757 1.580 1.553", "O -1.019 -0.860 2.518", "H -1.176 -2.285 -0.518", "H 2.480 -2.849 -0.565", "H 0.246 -0.816 1.595", "H 0.808 0.468 0.648", "H -1.392 0.026 2.262", "H -2.580 1.575 1.042", "H -1.036 1.655 0.880", "H -0.805 -0.791 3.461", "H 1.067 2.266 -0.069"], "intermediate 2": ["O -1.338 -1.128 1.961", "Si -0.716 0.101 1.023", "O 1.028 -0.253 1.300", "O -0.845 1.514 1.881", "Si -1.230 0.207 -1.328", "F -2.412 -1.028 -1.056", "F -0.024 -1.027 -1.628", "F -2.403 1.435 -1.032", "F -1.633 0.197 -2.984", "O 0.042 1.431 -1.586", "O 2.257 1.352 -0.202", "O 1.470 -2.472 0.064", "H -1.974 -1.707 1.514", "H 1.281 -1.178 0.947", "H -0.608 1.521 2.822", "H -0.336 2.322 -1.585", "H 1.009 -3.251 0.412", "H 1.635 0.422 0.778", "H 2.427 2.225 0.185", "H 0.919 -2.149 -0.685", "H 1.450 1.465 -0.802"], "saddle 3": ["O -1.370 -0.999 2.369", "Si -0.882 0.325 1.404", "O 0.985 -0.212 1.481", "O -0.692 1.515 2.595", "Si -1.127 0.301 -1.880", "F -2.070 -0.978 -1.390", "F 0.221 -0.719 -1.734", "F -2.459 1.314 -1.714", "F -1.248 0.138 -3.511", "O -0.065 1.611 -1.676", "O 2.156 1.478 -0.153", "O 1.137 -2.488 0.121", "H -1.864 -1.678 1.886", "H 1.101 -1.124 1.076", "H -0.349 1.237 3.461", "H -0.522 2.452 -1.532", "H 0.496 -3.162 0.398", "H 1.540 0.409 0.907", "H 2.883 1.090 -0.663", "H 0.736 -2.054 -0.660", "H 1.392 1.544 -0.787"], "intermediate 3": ["O 0.931 1.733 0.746", "Si -0.590 2.489 0.551", "O -1.433 0.989 -0.341", "O -1.253 2.044 2.068", "Si 0.353 -2.187 1.028", "F 1.649 -1.991 0.041", "F 0.586 -3.068 2.382", "F -0.073 -3.585 0.185", "F 0.813 -0.791 1.876", "O 2.008 0.494 -1.480", "O -1.112 -1.464 0.684", "O -0.411 0.550 -2.724", "H 0.941 0.900 1.262", "H -1.120 0.855 -1.293", "H -2.065 2.518 2.303", "H 1.687 1.021 -0.707", "H 2.069 -0.410 -1.127", "H -1.336 0.097 0.104", "H -1.719 -2.023 0.175", "H 0.528 0.526 -2.400", "H -0.455 1.303 -3.333"], "saddle 4": ["O 0.304 -0.960 -2.549", "Si 1.413 -1.892 -1.618", "O 2.191 -0.516 -0.950", "O 0.294 -2.092 -0.083", "Si -0.997 0.730 2.114", "F -0.135 1.849 2.973", "F -2.254 0.332 3.086", "F -1.807 2.008 1.366", "F 0.025 -0.456 2.731", "O -1.108 -0.171 0.694", "O 1.208 1.645 0.473", "O -1.540 0.874 -1.748", "H -0.100 -1.455 -3.278", "H 3.033 -0.716 -0.514", "H -0.255 -2.894 -0.064", "H -0.287 -1.288 0.276", "H -1.388 0.313 -0.125", "H 1.867 1.791 1.167", "H 1.542 0.864 -0.027", "H -1.169 1.765 -1.830", "H -0.836 0.267 -2.093"], "intermediate 4": ["O 2.010 -0.985 -0.312", "Si 1.085 -2.344 -0.923", "O -0.259 -2.115 0.206", "O 0.473 -1.403 -2.258", "Si -0.261 1.420 1.699", "F 0.718 2.685 2.190", "F -1.244 1.542 3.051", "F -1.268 2.420 0.797", "F 0.714 0.259 2.408", "O -1.336 -0.016 1.105", "O 0.752 1.225 0.166", "O -0.453 1.107 -2.144", "H 2.633 -1.228 0.389", "H -0.778 -2.914 0.380", "H 0.202 -1.940 -3.016", "H -0.888 -0.876 0.731", "H -2.031 0.244 0.480", "H 1.290 0.366 0.062", "H 0.242 1.308 -0.703", "H -1.418 1.093 -2.054", "H -0.185 0.152 -2.252"], "saddle 5": ["O -1.206 1.413 -2.139", "Si -0.277 2.071 -0.866", "O -1.243 1.649 0.523", "O -0.718 3.688 -1.172", "Si -0.251 -2.126 0.437", "F 0.001 -3.485 -0.511", "F -0.474 -1.117 -0.890", "F 0.051 -2.951 1.874", "F -1.904 -2.426 0.553", "O -0.521 -0.590 1.540", "O 1.495 -1.677 0.366", "O 2.325 0.495 -0.299", "H -1.168 0.443 -2.111", "H -2.206 1.756 0.432", "H -0.178 4.342 -0.704", "H -0.862 0.283 1.124", "H -1.043 -0.758 2.341", "H 2.005 -1.972 1.136", "H 1.893 -0.604 0.027", "H 2.811 0.398 -1.135", "H 1.469 1.168 -0.527"], "the products' complex": ["O 2.459 -0.220 -0.168", "Si 1.784 1.083 -0.903", "O 0.514 0.594 -1.828", "O 1.292 2.230 0.170", "Si -0.562 -0.730 2.028", "F -0.473 0.919 1.977", "F -1.859 -0.631 0.907", "F 0.649 -0.742 3.191", "F -1.594 -1.418 3.091", "O 0.371 -1.616 0.992", "O -0.268 -2.076 -1.596", "O -1.961 1.229 -1.097", "H 1.842 -0.817 0.318", "H -0.401 0.929 -1.601", "H 0.656 1.968 0.861", "H 2.830 1.697 -1.730", "H -0.016 -1.850 0.109", "H 0.014 -1.161 -1.826", "H -1.204 -2.119 -1.844", "H -2.057 2.115 -0.717", "H -2.015 0.616 -0.333"], "saddle 6": ["O -2.025 0.385 0.425", "Si -0.785 0.314 1.520", "O -0.267 -1.221 1.770", "O -1.432 0.702 2.988", "Si 0.942 1.717 0.792", "F 2.521 1.426 1.144", "F 0.624 2.949 -0.246", "F 0.830 2.781 2.115", "F -0.572 -2.203 -2.431", "O 1.194 0.682 -0.739", "O -0.746 0.120 -2.056", "O 0.731 -2.710 -0.215", "H -1.781 0.323 -0.524", "H 0.113 -1.745 1.012", "H -1.689 1.624 3.139", "H 0.244 0.427 -1.459", "H 1.681 -0.146 -0.598", "H -0.682 -0.977 -2.287", "H -0.829 0.630 -2.877", "H 0.262 -2.545 -1.078", "H 1.667 -2.535 -0.394"], "intermediate 5": ["O -0.013 0.592 -2.039", "Si -1.140 -0.223 -1.121", "O -2.187 -0.864 -2.237", "O -2.044 0.846 -0.248", "Si -0.084 -1.846 0.197", "F -1.636 -2.179 0.911", "F -0.012 -3.422 -0.293", "F 1.452 -1.570 -0.503", "F -0.833 2.106 1.813", "O 0.570 -1.499 1.715", "O 1.329 1.125 1.790", "O 2.175 1.669 -0.698", "H -0.337 1.267 -2.656", "H -2.986 -1.304 -1.908", "H -1.627 1.310 0.514", "H 1.162 0.148 1.809", "H -0.070 -1.595 2.437", "H 0.146 1.679 1.817", "H 1.710 1.314 0.885", "H 2.974 1.178 -0.947", "H 1.452 1.270 -1.236"], "saddle 7": ["O 1.709 -2.910 -0.897", "Si 0.544 -2.318 0.159", "O 1.282 -1.995 1.623", "O -0.354 -3.650 0.620", "Si -0.549 -0.472 -0.797", "F 0.471 -0.616 -2.200", "F -1.396 -0.161 0.658", "F -1.836 -1.296 -1.523", "F 1.134 0.476 0.123", "O -0.999 1.115 -1.322", "O -1.363 3.132 0.310", "O 0.679 2.320 1.546", "H 1.793 -2.353 -1.688", "H 1.612 -1.083 1.660", "H -0.819 -4.116 -0.091", "H -1.315 2.366 -0.343", "H -0.558 1.370 -2.144", "H -2.187 3.010 0.805", "H -0.171 2.747 1.120", "H 1.400 2.971 1.491", "H 0.922 1.463 0.890"], "intermediate 6": ["O 1.333 2.658 -0.651", "Si 0.582 1.239 -0.172", "O 1.680 0.642 0.952", "O -0.800 1.703 0.678", "Si 0.048 -0.382 -1.846", "F 0.603 0.618 -3.103", "F -1.555 0.202 -1.942", "F -0.358 -1.609 -2.944", "F 1.568 -1.129 -1.614", "O -0.624 -1.611 -0.442", "O 1.279 -2.037 1.409", "O -2.522 -0.401 1.028", "H 0.899 3.163 -1.355", "H 1.997 1.232 1.654", "H -0.711 2.388 1.361", "H -1.393 -1.250 0.085", "H 0.065 -1.876 0.231", "H 1.527 -1.082 1.403", "H 0.899 -2.196 2.287", "H -2.518 -0.711 1.946", "H -2.001 0.438 1.034"], "held point 1": ["O 1.350 3.315 0.388", "Si 0.719 1.744 -0.003", "O 1.669 0.910 1.203", "O -0.823 1.859 0.834", "Si -0.087 -1.301 -2.161", "F 0.453 -0.316 -3.363", "F -1.578 -0.576 -2.259", "F 1.485 -1.684 -1.788", "F -0.473 -2.689 -2.909", "O -0.454 -1.595 -0.477", "O 1.337 -1.720 1.305", "O -2.248 -0.369 0.802", "H 1.062 4.009 -0.223", "H 1.777 1.362 2.058", "H -0.806 2.308 1.697", "H -1.263 -1.133 -0.011", "H 0.297 -1.728 0.228", "H 0.938 -1.969 2.153", "H 1.508 -0.733 1.364", "H -1.789 0.523 0.849", "H -3.074 -0.218 0.316"], "intermediate 7": ["O 1.476 3.607 1.039", "Si 0.895 2.180 0.231", "O 1.751 1.077 1.285", "O -0.707 2.112 0.961", "Si -0.490 -1.845 -2.346", "F 0.040 -0.807 -3.485", "F -2.037 -1.213 -2.459", "F -1.030 -3.298 -2.850", "F 1.055 -2.462 -2.160", "O -0.484 -1.436 -0.697", "O 1.479 -1.500 0.826", "O -2.157 -0.031 0.480", "H 1.244 4.428 0.579", "H 1.764 1.307 2.231", "H -0.752 2.374 1.897", "H -1.242 -0.862 -0.218", "H 0.368 -1.517 -0.068", "H 1.606 -0.528 1.061", "H 1.251 -1.948 1.655", "H -2.397 -0.439 1.327", "H -1.633 0.800 0.711"], "saddle 8": ["O -0.366 1.311 4.021", "Si 0.193 1.172 2.399", "O -1.273 1.508 1.505", "O 0.930 2.729 2.423", "Si 0.453 -1.566 -2.924", "F 1.821 -2.297 -2.277", "F 1.382 -0.745 -3.986", "F -0.112 -3.023 -3.400", "F -0.923 -0.822 -3.534", "O 0.086 -0.932 -1.405", "O 1.407 -1.361 0.731", "O -1.745 0.537 -0.835", "H -0.746 0.490 4.367", "H -1.757 2.321 1.732", "H 1.478 2.906 1.645", "H -0.810 -0.236 -1.148", "H 0.669 -1.131 -0.576", "H 2.363 -1.228 0.618", "H 1.103 -0.596 1.336", "H -2.574 0.034 -0.783", "H -1.579 0.926 0.094"]}, "run_times": ["search by a learned potential (OrbMol-v2) plus a model of solvation, 3 runs (10 to 21 atoms): 85 to 1,213 s each on 16 vCPUs (AMD EPYC, Intel Xeon).", "convergence of saddles, with the descents to their ends, by B3LYP-D4 in C-PCM water, in PySCF, 12 runs (21 atoms): 223 to 971 s each on 8 vCPUs (AMD EPYC, Intel Xeon).", "relaxation of the lowest candidates by B3LYP-D4 in C-PCM water, in PySCF, 12 runs (21 atoms): 52 to 642 s each on 8 vCPUs (AMD EPYC, Intel Xeon).", "vibrations by B3LYP-D4 in C-PCM water, in PySCF, 19 runs (21 atoms): 481 to 705 s each on 16 vCPUs (AMD EPYC, Intel Xeon).", "def2-TZVPD single points in PySCF, in four functionals in SMD water, and in ωB97M-V also in C-PCM and a vacuum, 26 runs (2 to 21 atoms): 11 to 1,243 s each on 4 vCPUs (AMD EPYC, Intel Xeon).", "relaxation of the lowest candidates by B3LYP-D4 in C-PCM water, in PySCF, 5 runs (2 to 11 atoms): 12 to 205 s each on 4 vCPUs (AMD EPYC, Intel Xeon).", "vibrations by B3LYP-D4 in C-PCM water, in PySCF, 5 runs (2 to 11 atoms): 7 to 321 s each on 4 vCPUs (AMD EPYC, Intel Xeon).", "search by a learned potential (OrbMol-v2) plus a model of solvation, 3 runs (2 to 8 atoms): 11 to 155 s each on 4 vCPUs (AMD EPYC, Intel Xeon)."]}